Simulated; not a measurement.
{"fragment": "Sc(cyclo[C(CH2)CHCHCHCH])", "formula": "ScC6H6", "face": "ScSi(010)", "about": "Part of a network of reactions for the thermal atomic layer deposition of ScSi on itself. The slab was cut from the crystal at rev-vdW-DF2's lattice (a = 3.975, b = 9.870, c = 3.658 Å), and is 7.6 Å thick, with its lowest 50% of atoms held and Sc and Si outermost. In rev-vdW-DF2 it had the lowest surface energy of 26 endings of 9 low-index faces that aren't polar, each in its smallest cell, at chemical potentials midway between those of the film's equilibria with its two neighbouring solids. In rev-vdW-DF2's tests of this slab with Cl, CO and an adatom, a finer k-mesh than the energies' moved an energy of adsorption by up to 0.01 eV (0.6%), a wider cell (where the site was the same) by 0.007 eV (0.3%), and more held layers by 0.02 eV (1.1%), where the percentages are of those energies' mean size. Its low work function can bring the program's warning of density in the vacuum, but 7.5 Å more vacuum moved the energies of HN(CH₃)₂, CH₃ and Br by at most 0.001 eV (0.1% of their binding).", "method": "Plane-wave PAW DFT. rev-vdW-DF2 made the structures and vibrations, from starts that learned potentials proposed, and r²SCAN+rVV10, optB88-vdW and RPBE are single points on those structures. optB88-vdW is close kin to rev-vdW-DF2, so their agreement shows little, and RPBE has no dispersion, so it binds large fragments too weakly. A star marks what is adsorbed. Each fragment is alone in its cell on a clean face, where a film that grows is crowded and rough. Energies are electronic, with no zero-point energy unless they say so. The slab is Sc32Si32, with its lowest 32 atoms held, in a cell of 1.16 nm² by 25 Å, with a dipole correction. Its k-mesh is 2×2 shifted for structures and 3×3 for energies, which are extrapolated from a Gaussian smearing of 0.2 eV. Each energy had a search for lower electronic states. rev-vdW-DF2's also tested for a magnet, and the other methods have spin only where it found one. Free molecules and solids were relaxed in rev-vdW-DF2 too, in cells and meshes of their own, and each method has one cutoff for them and the slab. Atoms count as bonded within 1.22 times the sum of their covalent radii plus 0.1 Å, and hollows of different stacking aren't told apart. Wavenumbers are with the slab held still, so by the reduced mass the stretch of a bond to one of its atoms is too low, by up to about half where that atom is much the lighter.", "search": "The learned potential PET-MAD relaxed 112 starts, which were made by docking it at random sites. It then tried 96 changes to the lowest. Another learned potential relaxed 144 more starts. DFT relaxed 4 of the proposed structures.", "known_errors": ["Against 9 binding energies of H, O and small molecules on Ru, Rh and Ir, derived from measurements, the mean absolute error was 0.33 eV (29% of the mean size) in rev-vdW-DF2, 0.49 (43%) in r²SCAN+rVV10, 0.33 (29%) in optB88-vdW and 0.29 (25%) in RPBE. In rev-vdW-DF2, all of them were too strong. RPBE's error is mostly that of NH₃ and two alkanes, which it binds too weakly or not at all. In rev-vdW-DF2, 7 differences between them of over 0.2 eV (0.61 on average) were 25% off, and 100% had the right sign. So rev-vdW-DF2 missed our pass mark (0.2 eV and 25%, with differences under 50% off and 85% right in sign). Trends between faces are barely tested. No measured case had a halogen, a precursor or a large ligand, or was on Mo or a compound.", "In all 26 whole reactions that were checked against tabulated enthalpies (of metal halides, carbonyls and RuO₄), all four methods put the way from the gaseous precursor to the film too far uphill, by a mean 1.6 to 1.9 eV a molecule (47% to 57% of the mean size). Their spread doesn't show this error, and how it's shared among the steps is unknown.", "A random 75 early fragments were searched again, about three times as hard and from another seed. In rev-vdW-DF2 that found a state over 0.1 eV lower (3% of a mean formation energy) in 6 of them, by at most 0.8 eV. The larger ones among them had had about 50 to 65 starts on PET-MAD, where later ones have 112."], "formation_energy_eV": {"reaction": "Sc(solid) + 6 CH4(g) → Sc(cyclo[C(CH2)CHCHCHCH])* + 9 H2(g)", "rev-vdW-DF2": 5.02, "r²SCAN+rVV10": 5.67, "optB88-vdW": 4.91, "RPBE": 6.62, "range": "1.71 eV, 31% of their mean size (0.76 eV without RPBE)", "signs": "agree"}, "in_rev-vdW-DF2": {"bonded": "Sc to 4 Sc and 1 Si; C to 1 Sc (×2); H to 1 Sc (×2)", "bonds_to_the_slab_Å": {"Sc1–Si(s)": [2.61], "Sc1–Sc(s)": [3.22, 3.29, 3.46, 3.49], "C2–Sc(s)": [2.44], "H4–Sc(s)": [2.27], "C12–Sc(s)": [2.67], "H13–Sc(s)": [2.27]}, "own_bonds_Å": {"Sc1–C2": 2.47, "Sc1–C5": 2.22, "C2–C5": 1.47, "Sc1–C6": 2.37, "C5–C6": 1.43, "Sc1–C8": 2.57, "C6–C8": 1.42, "Sc1–C10": 2.6, "C8–C10": 1.41, "Sc1–C12": 2.38, "C5–C12": 1.46, "C10–C12": 1.43}, "bader_charge_e": -0.12, "bader_charges_e": {"Sc1": 1.2, "C2": -0.45, "C5": -0.12, "C6": -0.18, "C8": -0.14, "C10": -0.14, "C12": -0.31}, "work_function_eV": {"clean": 2.93, "with_it": 3.23}, "d_band_centre_of_the_bonded_atoms_when_clean_eV": 1.38, "moment_of_the_cell_μB": 1.18, "largest_move_of_a_slab_atom_Å": 0.16, "wavenumbers_cm-1": "58 74 97 100 153 166 244 260 315 366 445 578 612 648 721 746 761 795 828 849 927 953 990 1031 1033 1062 1197 1218 1292 1355 1381 1394 1423 2773 2868 2976 3098 3117 3135", "poses_and_their_eV_above_it_on_the_structures_mesh": [["Sc to 4 Sc and 1 Si; C to 1 Sc (×2); H to 1 Sc (×2)", 0.0], ["Sc to 4 Sc and 1 Si; C to 1 Sc (×2); H to 1 Sc", 0.08]], "structure_Å": "Sc1 0.00 0.00 2.11; C2 2.40 -0.41 2.55; H3 2.89 0.38 3.13; H4 3.17 -1.04 2.04; C5 1.43 -1.20 3.31; C6 0.61 -0.61 4.32; H7 0.91 0.24 4.94; C8 -0.68 -1.19 4.28; H9 -1.52 -0.94 4.93; C10 -0.68 -2.21 3.31; H11 -1.50 -2.89 3.09; C12 0.61 -2.23 2.68; H13 1.03 -3.07 2.10; Si(s) -0.12 0.07 -0.49; Sc(s) 0.10 -2.59 0.08; Sc(s) -0.38 2.74 0.04; Sc(s) -2.80 0.09 0.04; Sc(s) 2.56 0.06 0.15"}, "run_times": ["a search for a fragment's poses with the learned potential PET-MAD (77 atoms): 844 s on 16 vCPUs (Intel Xeon).", "relaxations with a learned potential, and not DFT (77 atoms): 19 s on one shared H100.", "rev-vdW-DF2 relaxation of a slab, 5 runs (64 to 77 atoms): 66 to 775 s each on 16 vCPUs (AMD EPYC, Intel Xeon).", "rev-vdW-DF2 single point on a slab, with a search for lower electronic states, 3 runs (64 to 77 atoms): 26 to 607 s each on 16 vCPUs (AMD EPYC, Intel Xeon).", "r²SCAN+rVV10 single point on a slab, with a search for lower electronic states, 2 runs (64 to 77 atoms): 99 to 395 s each on 16 vCPUs (AMD EPYC).", "optB88-vdW single point on a slab, with a search for lower electronic states, 2 runs (64 to 77 atoms): 34 to 343 s each on 16 vCPUs (AMD EPYC, Intel Xeon).", "RPBE single point on a slab, with a search for lower electronic states, 2 runs (64 to 77 atoms): 48 to 647 s each on 16 vCPUs (Intel Xeon).", "rev-vdW-DF2 force constants of an adsorbate by finite differences in the DFT code, 3 runs (77 atoms): 624 to 866 s each on 16 vCPUs (AMD EPYC, Intel Xeon)."]}